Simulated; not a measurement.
{"formula": "As2Te3", "space_group": "C2/m", "property": "relaxed structure and ground state", "method": {"name": "r²SCAN", "program": "dft", "spin_orbit_shift_from": {"band gap": "r²SCAN+SOC", "formation energy": "r²SCAN+SOC"}, "in_general": "The crystal is relaxed with density functional theory in a plane-wave PAW code, using r²SCAN, a meta-GGA functional, with spin. DFT starts from a learned potential's guess (PET-MAD or PET-OMat) where that lies near the starting structure, and from the starting structure too where the guess goes far. A few collinear magnetic orders are tried wherever a moment survives, and the relaxation keeps the starting symmetry unless such an order lowers it. All this is at 0 K, for perfectly ordered crystals, without zero-point energy, spin–orbit coupling, a Hubbard U or long-range dispersion forces."}, "values": {"volume_Å3_per_atom": 30.81, "density_g_per_cm3": 5.74, "formation_energy_eV_per_atom": 0.001, "cohesive_energy_eV_per_atom": 2.51, "band_gap_eV": 0.53, "least_direct_gap_eV": 0.67, "formation_energy_with_spin_orbit_eV_per_atom": 0.005, "band_gap_with_spin_orbit_eV": 0.48, "magnetic_order": "none"}, "structure": {"cell": {"a": 15.037, "b": 4.03, "c": 10.194, "beta": 94.02}, "sites": [["As", "4i", 0.1216, 0, 0.4334], ["As", "4i", 0.2926, 0, 0.8591], ["Te", "4i", 0.1321, 0, 0.9722], ["Te", "4i", 0.2777, 0, 0.332], ["Te", "4i", 0.4593, 0, 0.7108]], "relaxed_in": "r²SCAN", "starting_structure": "a measured one from the Crystallography Open Database", "before_relaxation": {"space_group": "C2/m", "cell": {"a": 14.337, "b": 4.015, "c": 9.887, "beta": 95.06}, "sites": [["As", "4i", 0.1129, 0, 0.4404], ["As", "4i", 0.299, 0, 0.8592], ["Te", "4i", 0.1253, 0, 0.9637], ["Te", "4i", 0.278, 0, 0.3406], ["Te", "4i", 0.4711, 0, 0.7116]]}}, "measured": ["Measured at 300 K: a = 14.337 Å, b = 4.015 Å, c = 9.887 Å and β = 95.06° (Morin et al., Inorganic Chemistry 54, 9936, 2015; COD 9017478). The relaxed volume is 8.7% larger. In the measured cell, the relaxed fractional coordinates put every atom within 0.17 Å of its measured place."], "notes_on_the_results": {"notes": ["Relaxed As₂Te₃: space group C2/m, 10 atoms in the primitive cell, 30.81 Å³ per atom, 5.74 g/cm³", "Neighbours: As1 has 3 Te (1 at 2.63 and 2 at 2.73 Å). As2 has 6 Te at 2.75 to 3.02 Å. Te1 has 3 As (1 at 2.75 and 2 at 2.83 Å). Te2 has 3 As (1 at 2.63 and 2 at 2.95 Å). Te3 has 3 As (2 at 2.73 and 1 at 3.02 Å).", "The strongest bonds, judged by their lengths, form chains, and the shortest contact between those is As–Te at 3.40 Å.", "DFT ends in this structure both from the starting structure and from a learned potential's guess.", "Formation energy: 0.001 eV per atom, from black As (space group Cmce, not its usual form) and trigonal Te (space group P3_121).", "Magnetism: no moments survive from a start with parallel spins.", "Band gap (r²SCAN): 0.53 eV, indirect, from a point near k = (1, 0.19, 0) to a point near k = (0.04, 0, 0.33). The least direct gap is 0.67 eV, at a point near k = (0.01, 0, 0.32). Here k is in the reciprocal axes of the conventional cell.", "Band gap in r²SCAN, with spin–orbit coupling: 0.48 eV, against 0.53 eV without it. With it the least direct gap is 0.49 eV.", "In r²SCAN the coupling raises the formation energy by 0.004 eV per atom, to 0.005."]}, "run_times": {"this_calculation": ["r²SCAN single point, 3 runs (10 atoms): from 7 s (40 k-points) to 11 s (40 k-points, spin-polarised) on 4 vCPUs (AMD EPYC), summing to 28 s.", "r²SCAN relaxation, 2 runs (10 atoms): 11 s (81 k-points, 10 steps) and 19 s (120 k-points, 4 steps) on 16 vCPUs.", "r²SCAN relaxation, 2 runs (10 atoms, 7 steps): 13 s (36 k-points) and 14 s (40 k-points) on 4 vCPUs (AMD EPYC).", "r²SCAN single point with band energies, 2 runs (10 atoms, 80 k-points): 6 s (bands at 54 k-points) and 23 s (bands at 141 k-points) on 16 vCPUs (AMD EPYC).", "r²SCAN single point with band energies, 2 runs (10 atoms, 80 k-points): 9 s (bands at 6 k-points) and 14 s (bands at 45 k-points) on 4 vCPUs (AMD EPYC).", "r²SCAN+SOC single point with band energies (10 atoms, 40 k-points, bands at 13 k-points): 12 s on 16 vCPUs (AMD EPYC).", "Together these used 24 vCPU-minutes."]}}